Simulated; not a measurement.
{"formula": "Pd4Au2Zn3", "space_group": "C2/m", "property": "Mössbauer parameters", "of": {"nucleus": "197Au"}, "method": {"name": "r²SCAN", "program": "dft", "known_error": "Those of linear gold(I) were 11 to 38% too small, and those of square-planar gold(III) up to 1.9 mm/s off, most of all where the measured one is near zero."}, "notes": ["Spin–orbit coupling is left out, which can move the gradients at and beside Au. In our tests it moved some heavy elements' by next to nothing, and Bi's in Bi₂Se₃ by over half."], "values": {"sites": {"Au": {"isomer_shift_mm_per_s": null, "quadrupole_splitting_mm_per_s": -0.22, "Vzz_1e21_V_per_m2": -1.99, "asymmetry": 0.37, "Vzz_axis": "at 73° to its shortest bond (to Zn)"}}}, "structure": {"cell": {"a": 13.568, "b": 2.888, "c": 9.507, "beta": 133.92}, "sites": [["Pd", "4i", 0.0332, 0, 0.3867], ["Pd", "4i", 0.3525, 0, 0.0237], ["Au", "4i", 0.3236, 0, 0.6831], ["Zn", "2a", 0, 0, 0], ["Zn", "4i", 0.3353, 0, 0.2905]], "relaxed_in": "r²SCAN", "starting_structure": "a calculated one from the Alexandria database"}, "ground_state": {"method": "r²SCAN", "program": "dft", "energy_above_hull_meV_per_atom": 60, "magnetic_order": "none"}, "notes_on_the_results": {"notes": ["The parameters are for atoms at rest. Velocities are for the γ ray of 77.3 keV. The splitting has the sign of eQVzz, for the ground level's tabulated quadrupole moment Q of +547 mb (Stone, IAEA, INDC(NDS)-0833, 2021).", "At Au the isomer shift comes out as +1.03 mm/s.", "At Au, a coarser mesh of k-points changes the quadrupole splitting by 0.02 mm/s.", "By Löwdin's projections in the DFT code, Au's d orbitals hold 9.77 electrons, and dxy + dx²−y² − (dxz + dyz)/2 − dz² is −0.01, with z along the axis of Vzz. These counts move charge from anions to cations, so they compare only between sites with like neighbours, and to about 0.03 electron. A positive imbalance makes Vzz more positive, but uneven p orbitals, which aren't counted, often outweigh it.", "The isomer shift is against a source in Pt, from the density at the nucleus by a straight line that is fitted to the measured shifts of 12 sites. It misses those by nearly a fifth of their range, so the shift isn't given as a value."]}, "run_times": {"this_property": ["r²SCAN single point with electric field gradients (9 atoms, 3,000 k-points): 73 s on 16 vCPUs (Intel Xeon).", "r²SCAN single point with electric field gradients on a coarser k-mesh as a check (9 atoms, 1,536 k-points): 78 s on 4 vCPUs (Intel Xeon).", "r²SCAN single point (9 atoms, 648 k-points): 17 s on 16 vCPUs (AMD EPYC).", "Together these used 29 vCPU-minutes."]}}